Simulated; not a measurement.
{"formula": "ScTiIr2", "space_group": "P4/mmm", "property": "orbital make-up of the electronic states", "method": {"name": "r²SCAN, with Löwdin's projections of the states", "program": "our DFT code", "known_error": "In our tests on 61 crystals, our DFT code and VASP agreed within 0.05 eV on a centre and 1 point on a share nine times in ten, but another choice of orbitals often changes a share by 10 to 60% of itself, and typically moves a centre by 0.1 eV, or by 0.3 for an early metal's d and 0.7 for a metal's p."}, "notes": ["Our DFT code projects the states on free atoms' orbitals, made orthogonal by Löwdin's method, and our own script averages over energy, so counts and shares are approximate.", "A shell's centre is the mean energy of the middle 80% of its filled states, over all its element's atoms, and its marks are the means around their 10% and 90% points. Its count includes its share of the bonds, so a formally empty shell has one too.", "Energies are from the Fermi level, and states are counted down to −12 eV, or −17 for Sc 3d and Ti 3d. A shell may have gaps between its marks, so its centre is a mean and needn't be a level. Weight in a distant band can pull a mark far out, and the centre too.", "Densities of states are of both spins, and are converged to about 5%, except beside narrow peaks and in dips. Those at the Fermi level are averaged over about 0.1 eV, so beside a steep edge they take in its tail.", "The rest of the states lies in shells that aren't named, such as most elements' outer s, or in no orbital, as between the atoms. Most metals' empty p shells aren't projected on, so their neighbours' counts and shares take in part of that weight.", "The d shell of Sc is wide enough to take in part of the neighbours' states, so its weight in the filled states and at the Fermi level can be too high.", "These states are calculated without spin–orbit coupling, which would split Ir 5d."], "caution": "The crystal's structure or ground state is in some doubt; see the notes after the results.", "structure": {"cell": {"a": 4.551, "c": 3.038}, "sites": [["Sc", "1a", 0, 0, 0], ["Ti", "1c", 0.5, 0.5, 0], ["Ir", "2e", 0, 0.5, 0.5]], "relaxed_in": "r²SCAN", "starting_structure": "a calculated one from the Alexandria database"}, "values": {"filled_shells": {"Sc 3d": {"electrons_per_atom": 1.9, "centre_eV": -3.48, "lower_mark_eV": -5.5, "upper_mark_eV": -1.3}, "Ti 3d": {"electrons_per_atom": 2.8, "centre_eV": -3.05, "lower_mark_eV": -5.3, "upper_mark_eV": -0.5}, "Ir 5d": {"electrons_per_atom": 8.0, "centre_eV": -3.56, "lower_mark_eV": -5.1, "upper_mark_eV": -1.9}}, "states_at_the_fermi_level_per_eV_per_atom": 0.88, "mean_states_per_eV_per_atom_in_ranges_from_the_fermi_level": {"−1.5 to 0 eV": 0.33, "−0.3 to 0 eV": 0.75, "0 to 0.3 eV": 0.96, "0 to 1.5 eV": 1.32}, "shares_at_the_fermi_level_percent": {"Ir 5d": 42, "Ti 3d": 38, "Sc 3d": 7, "the rest": 13}, "states_at_the_fermi_level_per_eV_per_atom_of_its_element": {"Sc 3d": 0.25, "Ti 3d": 1.35, "Ir 5d": 0.73}}, "ground_state": {"method": "r²SCAN", "program": "our DFT code", "energy_above_hull_meV_per_atom": 74, "magnetic_order": "none"}, "notes_on_the_results": {"notes": ["Within 1.5 eV of the Fermi level the density of states, per eV and atom and averaged over about 0.1 eV, is highest (1.82) at +1.15 eV. Within 1.5 eV of the Fermi level it is lowest (0.13) at −0.55 eV.", "The remaining notes are on the crystal's structure and ground state.", "Another structure of this formula, one from Alexandria in space group P4/mmm too but with its atoms arranged differently, lies 61 meV per atom below the crystal."]}, "run_times": {"this_property": ["Our DFT code, r²SCAN single point with density of states (4 atoms, 768 k-points, 4,950-point k-mesh for the density of states): 24 s on 4 vCPUs (AMD EPYC)."]}}